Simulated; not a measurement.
{"formula": "ZnGeO3", "space_group": "R-3", "property": "point defect", "of": {"defect": "Li on Zn's site"}, "method": {"name": "r²SCAN supercell at one k-point, searched from several starting structures in PBEsol, corrected for its size, and set against HSE06's band edges", "program": "VASP 6.6.1, with our DFT code for the band edges and the permittivity, and pydefect 0.10.1 for the correction", "known_error": "Twenty-four acceptors' levels were 0.26 eV from measured ones on average, and mostly too deep, and localised holes were up to 0.8 eV too deep; formation energies were 0.5 eV off for Schottky and Frenkel pairs, nearly all in halides, and a like calculation of neutral oxygen vacancies was 0.8 eV off."}, "notes": ["Charges from +1 to −1 were calculated, in a supercell of 80 atoms whose images lie 9.9 Å apart. There, at one mean-value k-point, away from Γ, VASP relaxed eight defect structures with PBEsol, and then, with r²SCAN, the best at each charge that the defect held. A relaxation stops, often at its first step in the second functional, once it is predicted to gain under 4 meV more in the first or 8 meV in the second, and that gain is counted. One that runs out of steps may have up to 50 meV left. The size correction (after Kumagai and Oba) uses a static permittivity of 11.9 to 18.6 by axis.", "This Li has no valence electron left to give once the defect's charge is −1, so at +1 the further holes are on the host's atoms, some of which may have formed a new bond. Only the nearest neighbours are listed, so longer bonds may be left out. HSE06 often makes so wide a gap too narrow, by a few tenths of an eV or, in the widest, by over 2 eV, so levels may lie further from one edge or both than is given, and one just inside the true gap may be missed. The edges' error also passes into the formation energies of charged states, and of those with a shallow or localised carrier.", "The remaining notes are on the crystal's structure and ground state.", "The gap in r²SCAN is typically 20 to 30% too narrow, by our tests."], "caution": "Some of these results are doubtful; see the notes after them.", "values": {"host_band_gap_eV": 4.42, "stable_charges": [1, 0, -1], "transition_levels": [{"charges": "+1/0", "above_valence_band_eV": null, "below_conduction_band_eV": null}, {"charges": "0/-1", "above_valence_band_eV": 0.94, "below_conduction_band_eV": 3.48, "kind": "hole localised at the defect"}], "formation_energy_with_fermi_level_at_valence_band_top_eV": {"+1": 1.95, "0": 2.01, "-1": 2.94}, "formation_energy_with_fermi_level_in_mid_gap_eV": 0.73, "growth_for_these_energies": {"favours_the_defect": "most", "chemical_potentials_from_elements_at_0_K_eV": {"Li": -3.31, "Zn": -2.31}, "in_equilibrium_with": ["the phases into which the crystal would decompose, in its place", "O₂ gas at 1000 K and 1 bar", "solid Li₂ZnGe₃O₈ (structure by analogy)"]}, "unpaired_electrons": {"+1": 0, "0": 1, "-1": 0}, "capture_of_a_carrier": {"charge_before": 0, "captures": "electron", "zero_phonon_line_eV": 3.48, "relaxation_energy_eV": 1.18, "mean_phonon_energy_meV": 59, "huang_rhys_factor": 19.9, "classical_barrier_to_nonradiative_capture_eV": 1.13, "emission_peak_if_radiative_eV": 2.31, "emission_width_at_300_K_eV": 0.69}}, "structure": {"cell": {"a": 4.966, "c": 13.852}, "sites": [["Zn", "6c", 0, 0, 0.1326], ["Ge", "6c", 0, 0, 0.3437], ["O", "18f", 0.015, 0.3765, 0.9237]], "relaxed_in": "r²SCAN", "starting_structure": "a calculated one from the Materials Project"}, "ground_state": {"method": "r²SCAN", "program": "our DFT code", "energy_above_hull_meV_per_atom": 16, "magnetic_order": "none"}, "notes_on_the_results": {"notes": ["Aligned by the mean electrostatic potential, HSE06's valence-band top lies 0.91 eV below r²SCAN's, and its conduction-band bottom 0.33 eV above r²SCAN's, whose gap is 3.18 eV with the supercell's settings. Unless it is said below, a deep level stays put while those edges move, so its depth changes by that edge's shift.", "The level (+1/0) isn't settled, since if the localised hole comes out too deep, it comes out too near the valence band. The crossing (+1/−1) doesn't depend on that, and lies 0.50 eV above the valence-band top. At the level (0/−1) the hole is localised on a single O (one with 2 Ge, 1 Li and 1 Zn neighbours). Its energy is taken from the orbital that it empties, in the distorted cell with that orbital filled, since r²SCAN would spread it out, and moves with the valence-band top from r²SCAN to HSE06.", "At a charge of −1, it has 6 O at 1.98 to 2.32 Å, where Zn had 6 O at 1.99 to 2.30 Å. At a charge of +1, it has 6 O at 1.94 to 2.31 Å, where Zn had 6 O at 1.99 to 2.30 Å, and one O atom has moved 1.0 Å off its site. At a charge of 0 the defect has the localised hole. 72% of its orbital is on one O, with 6% on another O nearby. The first O's 2 bonds to Ge, of 1.85 to 1.90 Å, lengthen by between 0.07 and 0.11 Å, its bond to Li, of 1.99 Å, lengthens by 0.11 Å, and its bond to Zn, of 2.22 Å, lengthens by 0.30 Å.", "These energies put the crystal 16 meV per atom above its competing phases of other formulas, which is within the functional's error, so it is taken as level with them, which narrows the chemical potentials' range or fixes them.", "At a charge of 0 the defect can capture an electron from the conduction-band bottom, which frees 3.48 eV. The atoms then move, by 2.6 amu^½ Å in mass-weighted distance, and give 1.18 eV to phonons, so the emission peaks at 2.31 eV. Of that relaxation, 0.36 eV is the correction for the cell's size, mostly for the ions' polarisation beyond it. The motion and its forces are only those within the cell. By the forces that set off that motion, the phonons' mean energy is 59 meV, and so the Huang–Rhys factor is 20. That makes the band 0.62 eV wide at half its height in the cold, and 0.69 eV at 300 K. The two states' parabolas cross 1.1 eV up, which is the classical barrier to capture without light. Any error in HSE06's gap passes into these energies. Stiff modes rule the phonons' mean energy, so the Huang–Rhys factor is a lower bound. In our tests in GaN, this method's emission peaks were 0.15 to 0.9 eV too low.", "By this method a hole also traps itself in the perfect crystal, by 0.40 eV, so no more than the rest of its depth binds it to the defect.", "These numbers aren't settled, and are only for information. Counted from the valence-band top, the runs put the level (+1/0) at 0.06 eV.", "O₂ is taken as no richer than at 1000 K and 1 bar, and all else is at 0 K. With the Fermi level less than 1.48 eV below the conduction-band bottom its energy is below zero, so it would form until it had pushed the Fermi level back.", "The remaining notes are on the crystal's structure and ground state.", "Learned potentials relaxed some other structures of this formula and put them higher, and DFT didn't calculate them, so one may still be lower."]}, "run_times": {"this_property": ["Our DFT code, r²SCAN single point (10 atoms, 98 k-points): 5 s on 4 vCPUs (Intel Xeon 6975P-C).", "Our DFT code, HSE06 single point with band energies (10 atoms, 4×4×4 k-mesh, bands at 1 k-point): 23 s on 16 vCPUs (AMD EPYC).", "Our DFT code, r²SCAN single point with band energies (10 atoms, 6×6×6 k-mesh, bands at 4 k-points): 7 s on 4 vCPUs (Intel Xeon Platinum 8175M).", "Our DFT code, r²SCAN DFPT Γ-point phonons, permittivity and Born charges with their ground state (10 atoms, 98 k-points, further k-points of its own for the field's response): 24 s on 4 vCPUs (AMD EPYC).", "pydefect, finite-size charge corrections, 14 runs: 2 to 3 s each on 4 vCPUs (AMD EPYC), summing to 41 s.", "Its runs, timed or not, include those on the perfect crystal, and any on an element, but not those behind its hull of competing phases."]}}